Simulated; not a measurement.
{"formula": "Re2SCl12", "space_group": "P2_1/m", "property": "effective masses", "method": {"name": "r²SCAN+rVV10 without spin–orbit coupling or phonons, as the bare bands' conductivity masses, averaged over each edge's carriers at 300 K", "program": "The DFT code and BoltzTraP2 26.3.1"}, "notes": ["A carrier's mass is the harmonic mean over directions.", "The distance to the next band is the least at one k-point, among the states within 0.1 eV of the edge.", "Spin–orbit coupling on its heavy atoms can change the masses markedly.", "The moments are held in their order, which a real crystal may have lost at 300 K. Another order, even of nearly the same energy, can halve or double a heavy mass.", "Values are capped at 50 mₑ. A heavier mass is only rough, and the interpolation's noise can make it far too light.", "Coordinates of k are in the reciprocal axes of the conventional cell.", "The remaining notes are on the crystal's structure and ground state.", "Without a U, the gap in r²SCAN+rVV10 of a compound with moments on an open d shell can be several times too narrow.", "With spin–orbit coupling a gap in r²SCAN+rVV10 is usually too narrow, so it needn't be nearer the real one than the gap without.", "The magnetic orders were compared without spin–orbit coupling, which is strong on Re, and can change which is lowest.", "r²SCAN+rVV10 can choose the wrong magnetic order, or give one to a crystal that really has none."], "caution": "Some of these results are doubtful; see the notes after them.", "values": {"electron_mass_mₑ": 24, "electron_masses_by_direction_mₑ": {"along b": 19, "at 16° from [101]": 24, "at 14° from [10−1]": 36}, "electron_density_of_states_mass_mₑ": 12, "effective_density_of_conduction_states_at_300_K_per_cm3": 1e+21, "conduction_bottom_at": "zone-boundary point k = (0.5, 0, 0)", "distance_to_the_next_conduction_band_of_its_spin_eV": 0.03, "hole_mass_mₑ": 49, "hole_masses_by_direction_mₑ": {"along b": 28, "along a": 46, "normal to the ab plane": "over 50"}, "hole_density_of_states_mass_mₑ": 21, "effective_density_of_valence_states_at_300_K_per_cm3": 2.4e+21, "valence_top_at": "zone-boundary point k = (0, 0.5, 0)", "distance_to_the_next_valence_band_of_its_spin_eV": 0.0}, "structure": {"cell": {"a": 8.249, "b": 10.529, "c": 8.582, "beta": 92.67}, "sites": [["Re", "2e", 0.1343, 0.25, 0.3856], ["Re", "2e", 0.3621, 0.25, 0.6214], ["S", "2e", 0.6773, 0.25, 0.9362], ["Cl", "2e", 0.306, 0.25, 0.8854], ["Cl", "2e", 0.427, 0.25, 0.3521], ["Cl", "2e", 0.8626, 0.25, 0.4255], ["Cl", "2e", 0.9075, 0.25, 0.8718], ["Cl", "4f", 0.1104, 0.0937, 0.2007], ["Cl", "4f", 0.1638, 0.0845, 0.5841], ["Cl", "4f", 0.3262, 0.6002, 0.9172], ["Cl", "4f", 0.4438, 0.5935, 0.3319]], "relaxed_in": "r²SCAN+rVV10", "starting_structure": "a calculated one from the Materials Project"}, "ground_state": {"method": "r²SCAN+rVV10", "program": "dft", "energy_above_hull_meV_per_atom": 7, "magnetic_order": "antiferromagnetic"}, "notes_on_the_results": {"notes": ["The conduction band comes within 0.02 eV of its bottom at the zone-boundary point k = (0.5, 0.5, −0.5) too.", "The valence band comes within 0.02 eV of its top at the zone-boundary point k = (0.5, 0.5, −0.5) too.", "Holes, whose edge lies at the zone-boundary point k = (0, 0.5, 0): 28.0 mₑ along b, 45.7 along a and 300 normal to the ab plane, with a harmonic mean of 49.2. Their band comes within 0.02 eV of that edge at the zone-boundary point k = (0.5, 0.5, −0.5), where the gap counts as direct. Their density-of-states mass, with all bands and valleys, is 20.8 mₑ. At the edge's own wavevector, the next band of its spin lies 0.03 eV lower. Among the states within 0.1 eV of the edge, that vertical distance falls to zero.", "The gap of these bands, 1.52 eV, is well under HSE06's, 2.59, so their edges may be other states than the real ones, or have other shapes.", "A check of the slopes at some points suggests that the interpolation makes the holes about 13% too heavy."], "on_the_method": {"known_error": "We have no test on magnets or on crystals of molecules or on bands as narrow as its electrons' and holes', whose masses depend strongly on the functional, and whose real carriers often hop as small polarons."}}, "run_times": {"this_property": ["r²SCAN+rVV10 single point with band energies, 5 runs (30 atoms, 60 k-points, spin-polarised): from 70 s (bands at 26 k-points) to 5.0 min (bands at 320 k-points) on 16 vCPUs, summing to 15 min.", "BoltzTraP2, band interpolation and Boltzmann transport (30 atoms, 24 bands, 163 irreducible k-points): 4 s on 4 vCPUs (AMD EPYC).", "Together these used 4.1 vCPU-hours."]}}